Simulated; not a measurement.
{"formula": "MnAsO4", "space_group": "Pnc2", "property": "relaxed structure and formation energy", "method": {"name": "r²SCAN+U (U = 1.7 eV on Mn)", "program": "dft", "known_error": "On oxides and halides with a U in our tests, it missed measured formation enthalpies by 0.03 eV per atom and volumes by 1% on average. Its competing phases and elements may have used any of our builds. Put on one zero, their energies agreed within 0.13 meV per atom in nine of ten, but about one magnetic run in fifty ended in another state."}, "notes": ["A learned potential took the relaxation's first steps, and DFT finished it. No distortion of lower symmetry was looked for, except any that an order of spins or orbitals brings, so the crystal may be unstable against one.", "The hull is built from a list of measured and predicted phases of these elements, in the same method. Most of those were relaxed by a learned potential and then loosely by DFT, which in a few left the potential's cell as it was.", "The energies of the metals with a U, and of O₂, F₂ and Cl₂, each have a shift that is fitted to measured formation enthalpies.", "A label such as O1 counts that element's sites, in the structure's order.", "The formation energy is relative to Mn's fitted energy, black As (not its usual form) and O₂'s fitted energy.", "Its gap is called direct or indirect in the zone of the magnetic cell, which is twice as large as the crystal's primitive cell and folds its bands.", "In our tests on oxides, the gap in r²SCAN with a U missed measured ones by 0.5 eV on average, and was about as often too wide as too narrow.", "r²SCAN+U can choose the wrong magnetic order, or give one to a crystal that really has none."], "caution": "Some of these results are doubtful; see the notes after them.", "values": {"formation_energy_eV_per_atom": -1.599, "energy_above_hull_meV_per_atom": 93, "band_gap_eV": 0.52, "gap_is_direct": true, "least_direct_gap_eV": 0.52, "density_g_per_cm3": 5.6, "volume_Å3_per_atom": 9.58, "magnetic_order": "antiferromagnetic", "kind_of_order_is_decided_in_this_method": true, "net_moment_μB_per_formula_unit": 0.0, "dimensions_of_bonding": 3, "is_polar": true, "nearest_neighbours_Å": {"As–O": 1.82, "Mn–O": 1.92}, "neighbours": {"Mn": "6 O (2 at 1.92, 2 at 1.99 and 2 at 2.11 Å) [MnO₆ octahedron, angles 75 to 106°]", "As": "6 O (2 at 1.82, 2 at 1.83 and 2 at 1.88 Å) [AsO₆ octahedron, angles 83 to 97°]", "O1": "1 As at 1.83 Å and 2 Mn at 1.92 and 1.99 Å", "O2": "2 As at 1.82 and 1.88 Å (133° apart) and 1 Mn at 2.11 Å"}, "shortest_distances_of_other_pairs_Å": {"Mn–Mn": 3.39}, "lowest_mixture_of_other_formulas": [{"formula": "MnAs2O6", "space_group": "P-31m", "share_of_atoms": 0.75, "formation_energy_eV_per_atom": -1.639, "structure_is_from": "the Materials Project"}, {"formula": "MnO2", "space_group": "P4_2/mnm", "share_of_atoms": 0.25, "formation_energy_eV_per_atom": -1.836, "structure_is_from": "the Materials Project"}], "energy_above_that_mixture_meV_per_atom": 89}, "measured": ["Measured on MnAsO4 (P21/c): volume 11.89 Å³/atom (293 K, diffraction)."], "structure": {"cell": {"a": 5.074, "b": 4.348, "c": 5.212}, "sites": [["Mn", "2a", 0, 0, 0], ["As", "2b", 0.5, 0, 0.3035], ["O", "4c", 0.1868, 0.2069, 0.2703], ["O", "4c", 0.3553, 0.7474, 0.5428]], "relaxed_in": "r²SCAN+U (U = 1.7 eV on Mn)", "before_relaxation": {"source": "a calculated one from the Alexandria database", "space_group": "Pnc2", "cell": {"a": 5.145, "b": 4.424, "c": 5.308}, "sites": [["Mn", "2a", 0, 0, 0], ["As", "2b", 0.5, 0, 0.3045], ["O", "4c", 0.1874, 0.2072, 0.2706], ["O", "4c", 0.3525, 0.7471, 0.5439]]}}, "notes_on_the_results": {"notes": ["Through its 6 O, Mn shares edges with 2 As, and corners with 4 Mn (Mn–O–Mn 120°) and 4 As. Through its 6 O, As shares edges with 2 Mn, and corners with 4 Mn and 4 As (As–O–As 133°).", "The crystal lies 93 meV per atom above another structure of this formula, a measured one (COD 4344916) in space group P2_1/c. That structure has a formation energy of −1.692 eV per atom and 12.0 Å³ per atom, and is listed with 24 atoms in its primitive cell. On its own mesh of k-points, that structure's gap is 1.4 eV in r²SCAN+U (a full calculation may find another magnetic order, and a gap that differs by about 1 eV).", "Occupations of the d shells' natural orbitals, out of 1 for each spin, with U = 1.7 eV on Mn: Mn, majority 0.99 × 3, 0.98, 0.46 and minority 0.23, 0.16, 0.09, 0.06, 0.05.", "The electrons with a U may settle in several states, and this is the lowest that a search found in this cell."]}, "run_times": {"relaxation_and_ground_state": ["The learned potential PET-OMat, first guess at the structure, which DFT may not use (12 atoms): 9 s on 4 vCPUs (Intel Xeon).", "r²SCAN+U single point, 8 runs (spin-polarised): from 17 s (24 atoms, 24 k-points, light settings) to 73 s (12 atoms, 250 k-points, light settings) on 4 vCPUs (Intel Xeon), summing to 5.0 min.", "r²SCAN+U single point, 13 runs (spin-polarised): from 7 s (24 atoms, 120 k-points, light settings) to 92 s (24 atoms, 384 k-points) on 16 vCPUs, summing to 5.0 min.", "r²SCAN+U search for the lowest filling of the orbitals, 2 runs (spin-polarised, light settings): 18 s (24 atoms, 18 k-points) and 30 s (12 atoms, 36 k-points) on 4 vCPUs (Intel Xeon).", "r²SCAN+U relaxation, 3 runs (spin-polarised): from 23 s (12 atoms, 300 k-points, 6 steps) to 36 s (24 atoms, 80 k-points, 5 steps) on 16 vCPUs (Intel Xeon), summing to 85 s.", "r²SCAN+U single point with band energies, 2 runs (24 atoms, 384 k-points, spin-polarised): 43 s (bands at 11 k-points) and 95 s (bands at 127 k-points) on 16 vCPUs (Intel Xeon).", "Together these used 2.7 vCPU-hours."]}}